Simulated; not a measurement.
{"formula": "Mg3Au3Zn2", "space_group": "Immm", "property": "electric field gradients and quadrupole couplings", "method": {"name": "r²SCAN", "program": "dft", "known_error": "These runs use's own PAW data, which differ from the ground state's."}, "notes": ["The gradients are for atoms at rest. Vzz is the tensor's principal value of largest size. A coupling is the size of eQVzz/h, for the isotope's tabulated quadrupole moment Q (Stone, IAEA, INDC(NDS)-0833, 2021). A site's number counts its element's sites in the structure's order.", "Spin–orbit coupling is left out, which can move the gradients at and beside Au. In our tests it moved some heavy elements' by next to nothing, and Bi's in Bi₂Se₃ by over half."], "caution": "Some of these results are doubtful; see the notes after them.", "structure": {"cell": {"a": 3.548, "b": 4.33, "c": 17.553}, "sites": [["Mg", "2a", 0, 0, 0], ["Mg", "4j", 0.5, 0, 0.3763], ["Au", "2c", 0.5, 0.5, 0], ["Au", "4j", 0.5, 0, 0.1373], ["Zn", "4i", 0, 0, 0.2493]], "relaxed_in": "r²SCAN", "starting_structure": "a calculated one from the Alexandria database"}, "values": {"sites": {"Mg1": {"Vzz_1e21_V_per_m2": -0.65, "asymmetry": 0.35, "isotope": "25Mg", "quadrupole_coupling_size_MHz": 3.11, "highest_NQR_line_MHz": 0.913}, "Mg2": {"Vzz_1e21_V_per_m2": 0.44, "asymmetry": 0.32, "isotope": "25Mg", "quadrupole_coupling_size_MHz": 2.13, "highest_NQR_line_MHz": 0.627}, "Au1": {"Vzz_1e21_V_per_m2": -1.76, "asymmetry": 0.28, "Vzz_axis": "along c", "isotope": "197Au", "quadrupole_coupling_size_MHz": 23.2, "highest_NQR_line_MHz": 11.8}, "Au2": {"Vzz_1e21_V_per_m2": -5.76, "asymmetry": 0.74, "Vzz_axis": "along c", "isotope": "197Au", "quadrupole_coupling_size_MHz": 76.1, "highest_NQR_line_MHz": 41.4}, "Zn": {"Vzz_1e21_V_per_m2": -2.14, "asymmetry": 0.17, "isotope": "67Zn", "quadrupole_coupling_size_MHz": 6.31, "highest_NQR_line_MHz": 1.88}}}, "ground_state": {"method": "r²SCAN", "program": "dft", "energy_above_hull_meV_per_atom": 47, "magnetic_order": "none"}, "notes_on_the_results": {"notes": ["At Au1, a coarser mesh of k-points changes the gradient by 22%.", "By Löwdin's projections in the DFT code, Au1's d orbitals hold 9.83 electrons, and dxy + dx²−y² − (dxz + dyz)/2 − dz² is 0.00, with z along the axis of Vzz; Au2's d orbitals hold 9.81 electrons, and dxy + dx²−y² − (dxz + dyz)/2 − dz² is +0.01, with z along the axis of Vzz. These counts move charge from anions to cations, so they compare only between sites with like neighbours, and to about 0.03 electron. A positive imbalance makes Vzz more positive, but uneven p orbitals, which aren't counted, often outweigh it.", "The gradient at Au1 and Au2 is less sure than the known error says. Those of linear gold(I) were 11 to 38% too small, and those of square-planar gold(III) up to 1.9 mm/s off, most of all where the measured one is near zero.", "At Mg1, Mg2 and Zn, a coarser mesh of k-points may change the gradient by up to a quarter, or by 0.04 × 10²¹ V/m² where it is small."]}, "run_times": {"this_property": ["r²SCAN single point with electric field gradients (8 atoms, 3,072 k-points): 2.4 min on 4 vCPUs (Intel Xeon).", "r²SCAN single point with electric field gradients on a coarser k-mesh as a check (8 atoms, 1,620 k-points): 43 s on 4 vCPUs (Intel Xeon).", "r²SCAN single point (8 atoms, 640 k-points): 32 s on 4 vCPUs (Intel Xeon).", "Together these used 15 vCPU-minutes."]}}